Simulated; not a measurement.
{"formula": "CaFeO2I", "space_group": "C2/m", "property": "effective masses", "method": {"name": "r²SCAN+U without spin–orbit coupling or phonons, as the bare bands' conductivity masses, averaged over each edge's carriers at 300 K", "program": "The DFT code and BoltzTraP2 26.3.1"}, "notes": ["The layers lie in the ab plane.", "A carrier's mass is the harmonic mean over directions.", "The distance to the next band is the least at one k-point, among the states within 0.1 eV of the edge.", "The masses are averaged over magnetic domains.", "Spin–orbit coupling on its heavy atoms can change the masses markedly.", "The moments are held in their order, which a real crystal may have lost at 300 K. Another order, even of nearly the same energy, can halve or double a heavy mass.", "Values are capped at 50 mₑ. A heavier mass is only rough, and the interpolation's noise can make it far too light.", "These masses can depend strongly on the U, and with the same U two codes differed by a quarter in one of our tests. Real carriers in such a crystal may hop as small polarons, which are left out.", "The remaining notes are on the crystal's structure and ground state.", "In our tests on oxides, the gap in r²SCAN with a U missed measured ones by 0.5 eV on average, and was about as often too wide as too narrow.", "r²SCAN+U can choose the wrong magnetic order, or give one to a crystal that really has none."], "caution": "Some of these results are doubtful; see the notes after them.", "structure": {"cell": {"a": 9.971, "b": 3.955, "c": 10.973, "beta": 100.94}, "sites": [["Ca", "4i", 0.0919, 0, 0.2239], ["Fe", "4i", 0.3618, 0, 0.0001], ["O", "4i", 0.1769, 0, 0.036], ["O", "4i", 0.4802, 0, 0.8731], ["I", "4i", 0.1712, 0, 0.6522]], "relaxed_in": "r²SCAN+U (U = 2.5 eV on Fe)", "starting_structure": "a calculated one from the Open Quantum Materials Database"}, "values": {"electron_mass_mₑ": 25, "electron_masses_by_direction_mₑ": {"along a": 16, "along b": 20, "normal to the ab plane": "over 50"}, "electron_mass_within_layers_mₑ": 17, "electron_density_of_states_mass_mₑ": 11, "effective_density_of_conduction_states_at_300_K_per_cm3": 9.4e+20, "distance_to_the_next_conduction_band_of_its_spin_eV": 0.01, "hole_mass_mₑ": 0.9, "hole_masses_by_direction_mₑ": {"along b": 0.31, "along a": 17, "normal to the ab plane": "over 50"}, "hole_mass_within_layers_mₑ": 0.6, "hole_density_of_states_mass_mₑ": 3.9, "effective_density_of_valence_states_at_300_K_per_cm3": 1.9e+20, "distance_to_the_next_valence_band_of_its_spin_eV": 0.07}, "ground_state": {"method": "r²SCAN+U", "program": "dft", "energy_above_hull_meV_per_atom": 28, "magnetic_order": "antiferromagnetic"}, "notes_on_the_results": {"notes": ["Electrons: 15.5 mₑ along a, 19.5 along b and 480 normal to the ab plane, with a harmonic mean of 25.4. Within the layers the mass runs from 15.5 mₑ along a to 19.5 along b, with a harmonic mean of 17.3. Their density-of-states mass, with all bands and valleys, is 11.2 mₑ. At the edge's own wavevector, the next band of its spin lies 0.21 eV higher. Among the states within 0.1 eV of the edge, that vertical distance falls to about 0.01 eV.", "Holes: 0.31 mₑ along b, 17.4 along a and 1600 normal to the ab plane, with a harmonic mean of 0.90. Within the layers the mass runs from 0.31 mₑ along b to 17.4 along a, with a harmonic mean of 0.60. Their density-of-states mass, with all bands and valleys, is 3.86 mₑ. At the edge's own wavevector, the next band of its spin lies 0.21 eV lower. Among the states within 0.1 eV of the edge, that vertical distance falls to about 0.07 eV.", "The magnetic cell is twice as large as the crystal's primitive cell. That folds the bands, so the next band can be the same one, brought from another wavevector.", "The remaining notes are on the crystal's structure and ground state.", "The crystal's relaxation moved far from the starting structure."], "on_the_method": {"known_error": "We have no test on magnets or on bands as narrow as its electrons', whose masses depend strongly on the functional and the U, and whose real carriers often hop as small polarons."}}, "run_times": {"this_property": ["r²SCAN+U single point with band energies, 5 runs (20 atoms, 105 k-points, spin-polarised): from 44 s (bands at 71 k-points) to 2.7 min (bands at 320 k-points) on 16 vCPUs (Intel Xeon), summing to 8.6 min.", "BoltzTraP2, band interpolation and Boltzmann transport (20 atoms, 16 bands, 594 irreducible k-points): 12 s on 4 vCPUs (AMD EPYC).", "Together these used 2.3 vCPU-hours."]}}